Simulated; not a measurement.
{"formula": "Fe2AlSi", "space_group": "P4/mmm", "property": "orbital make-up of the electronic states", "method": {"name": "r²SCAN, with Löwdin's projections of the states", "program": "our DFT code", "known_error": "In our tests on 61 crystals, our DFT code and VASP agreed within 0.05 eV on a centre and 1 point on a share nine times in ten, but another choice of orbitals often changes a share by 10 to 60% of itself, and typically moves a centre by 0.1 eV, or by 0.3 for an early metal's d and 0.7 for a metal's p."}, "notes": ["Our DFT code projects the states on free atoms' orbitals, made orthogonal by Löwdin's method, and our own script averages over energy, so counts and shares are approximate.", "A shell's centre is the mean energy of the middle 80% of its filled states, over all its element's atoms, and its marks are the means around their 10% and 90% points. Its count includes its share of the bonds, so a formally empty shell has one too.", "Energies are from the Fermi level, and states are counted down to −12 eV, or −17 for Al 3p and Si 3p. A shell may have gaps between its marks, so its centre is a mean and needn't be a level. Weight in a distant band can pull a mark far out, and the centre too.", "Densities of states are of both spins, and are converged to about 5%, except beside narrow peaks and in dips. Those at the Fermi level are averaged over about 0.1 eV, so beside a steep edge they take in its tail.", "The rest of the states lies in shells that aren't named, such as most elements' outer s, or in no orbital, as between the atoms. Most metals' empty p shells aren't projected on, so their neighbours' counts and shares take in part of that weight.", "The remaining notes are on the crystal's structure and ground state.", "r²SCAN puts the magnetic metals Cr, Fe and Co too low in energy beside many of their compounds, so one that has been made can seem unstable, most of all where that element is among its competing phases."], "caution": "The crystal's structure or ground state is in some doubt; see the notes after the results.", "structure": {"cell": {"a": 2.779, "c": 5.578}, "sites": [["Fe", "2g", 0, 0, 0.2659], ["Al", "1c", 0.5, 0.5, 0], ["Si", "1d", 0.5, 0.5, 0.5]], "relaxed_in": "r²SCAN", "starting_structure": "a calculated one from the Alexandria database"}, "values": {"filled_shells": {"Fe 3d": {"electrons_per_atom": 7.2, "centre_eV": -1.59, "lower_mark_eV": -4.3, "upper_mark_eV": -0.4}, "Al 3p": {"electrons_per_atom": 2.3, "centre_eV": -4.27, "lower_mark_eV": -8.7, "upper_mark_eV": -1.4}, "Si 3p": {"electrons_per_atom": 2.8, "centre_eV": -4.97, "lower_mark_eV": -8.9, "upper_mark_eV": -1.7}}, "states_at_the_fermi_level_per_eV_per_atom": 0.65, "mean_states_per_eV_per_atom_in_ranges_from_the_fermi_level": {"−1.5 to 0 eV": 1.49, "−0.3 to 0 eV": 0.9, "0 to 0.3 eV": 0.46, "0 to 1.5 eV": 0.35}, "shares_at_the_fermi_level_percent": {"Fe 3d": 88, "Al 3p": 4, "Si 3p": 3, "the rest": 6}, "states_at_the_fermi_level_per_eV_per_atom_of_its_element": {"Fe 3d": 1.15, "Al 3p": 0.094, "Si 3p": 0.083}}, "ground_state": {"method": "r²SCAN", "program": "our DFT code", "energy_above_hull_meV_per_atom": 28, "magnetic_order": "ferromagnetic", "kind_of_order_is_decided_in_this_method": false}, "notes_on_the_results": {"notes": ["Within 1.5 eV of the Fermi level the density of states, per eV and atom and averaged over about 0.1 eV, is highest (1.93) at −0.70 eV. It stays above half of that from −1.78 to −0.18 eV. Within 1.5 eV of the Fermi level it is lowest (0.099) at +0.85 eV.", "The remaining notes are on the crystal's structure and ground state.", "The magnetic order is undecided, since the lowest states are too close to rank with confidence. DFT often gives a metal weak moments that the real one lacks, so this one's may not be real."]}, "run_times": {"this_property": ["Our DFT code, r²SCAN single point with density of states (4 atoms, 1,183 k-points, 6,912-point k-mesh for the density of states, spin-polarised): 42 s on 4 vCPUs (AMD EPYC)."]}}